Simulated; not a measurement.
{"formula": "FeZrCl6", "space_group": "C2/c", "property": "relaxed structure and formation energy", "method": {"name": "r²SCAN+U+rVV10 (U = 2.5 eV on Fe)", "program": "dft", "known_error": "On oxides and halides with a U in our tests, it missed measured formation enthalpies by 0.03 eV per atom and volumes by 2% on average. Its competing phases and elements may have used any of our builds. Put on one zero, their energies agreed within 0.13 meV per atom in nine of ten, but about one magnetic run in fifty ended in another state."}, "notes": ["The hull is built from a list of measured and predicted phases of these elements, in the same method. Most of those were relaxed by a learned potential and then loosely by DFT, which in a few left the potential's cell as it was.", "The energies of the metals with a U, and of O₂, F₂ and Cl₂, each have a shift that is fitted to measured formation enthalpies.", "A label such as Cl1 counts that element's sites, in the structure's order.", "The crystal's structure is within 0.1 Å of space group P-31c.", "Through its 6 Cl, Fe shares edges with 3 Zr. Through its 6 Cl, Zr shares edges with 3 Fe.", "The formation energy is relative to Fe's fitted energy, ω-Zr (not its usual form) and Cl₂'s fitted energy.", "Our list of phases has no other structure of this formula, so none was compared.", "In our tests on five chlorides and bromides, the gap in r²SCAN with a U was up to 1.5 eV too narrow.", "r²SCAN+U+rVV10 can choose the wrong magnetic order, or give one to a crystal that really has none.", "With a U, an order of the d orbitals can distort a crystal far more than it really does."], "caution": "Some of these results are doubtful; see the notes after them.", "structure": {"cell": {"a": 6.286, "b": 10.877, "c": 11.71, "beta": 90.19}, "sites": [["Fe", "4e", 0, 0.0005, 0.25], ["Zr", "4e", 0, 0.3366, 0.25], ["Cl", "8f", 0.1466, 0.1677, 0.3698], ["Cl", "8f", 0.1738, 0.49, 0.3731], ["Cl", "8f", 0.175, 0.1577, 0.8698]], "relaxed_in": "r²SCAN+U+rVV10 (U = 2.5 eV on Fe)", "before_relaxation": {"source": "a measured one from the Crystallography Open Database", "space_group": "P-31c", "cell": {"a": 6.284, "c": 11.788}, "sites": [["Fe", "2a", 0, 0, 0.25], ["Zr", "2c", "1/3", "2/3", 0.25], ["Cl", "12i", 0.0229, 0.3329, 0.1309]]}}, "values": {"formation_energy_eV_per_atom": -1.756, "energy_above_hull_meV_per_atom": 0, "band_gap_eV": 2.74, "gap_is_direct": false, "least_direct_gap_eV": 2.75, "density_g_per_cm3": 2.98, "volume_Å3_per_atom": 25.02, "magnetic_order": "antiferromagnetic", "kind_of_order_is_decided_in_this_method": false, "net_moment_μB_per_formula_unit": 0.0, "dimensions_of_bonding": 2, "is_polar": false, "nearest_neighbours_Å": {"Zr–Cl": 2.46, "Fe–Cl": 2.47}, "neighbours": {"Fe": "6 Cl (2 at 2.47, 2 at 2.48 and 2 at 2.51 Å) [FeCl₆ octahedron, angles 85 to 93°]", "Zr": "6 Cl (2 at 2.46, 2 at 2.48 and 2 at 2.49 Å) [ZrCl₆ octahedron, angles 85 to 95°]", "Cl1": "1 Fe at 2.47 Å and 1 Zr at 2.49 Å (Fe–Cl–Zr 95°)", "Cl2": "1 Zr at 2.46 Å and 1 Fe at 2.51 Å (Zr–Cl–Fe 93°)", "Cl3": "1 Fe at 2.48 Å and 1 Zr at 2.48 Å (Fe–Cl–Zr 94°)"}, "shortest_distances_of_other_pairs_Å": {"Fe–Zr": 3.61}, "lowest_mixture_of_other_formulas": [{"formula": "ZrCl4", "space_group": "P2/c", "share_of_atoms": 0.625, "formation_energy_eV_per_atom": -2.071, "structure_is_from": "the Materials Project"}, {"formula": "FeCl2", "space_group": "C2/m", "share_of_atoms": 0.375, "formation_energy_eV_per_atom": -1.217, "structure_is_from": "the Materials Project"}], "energy_above_that_mixture_meV_per_atom": -5}, "measured": ["Measured at an unlisted temperature, in space group P-31c: a = 6.284 Å and c = 11.788 Å (Zhurnal Neorganicheskoi Khimii 37, 2424, 1992; COD 1535673). The relaxed volume is 0.7% smaller. The relaxed crystal is less symmetric than the measured one: its cell's shape differs by strains of up to 0.5%, and its atoms are displaced by up to 0.06 Å.", "Measured on ZrFeCl6 (P-31c): volume 25.20 Å³/atom (diffraction)."], "notes_on_the_results": {"notes": ["A learned potential took the relaxation's first steps, and DFT finished it. Its relaxation looked for no distortion of lower symmetry, except any that an order of spins or orbitals brings. A separate calculation of its harmonic phonons, in the same method, gave an imaginary mode. That may mean that the crystal would distort at 0 K, but in a metal or a magnet it can also be only an error of that calculation. These values are for the structure as given.", "The lowest orders that were compared lie within 1 meV per magnetic atom of each other, so in this method the crystal would order only below about 10 K, if at all, unless other pairs of spins couple more strongly.", "The crystal's relaxation began in space group P-31c with 16 atoms in the primitive cell, and didn't keep that symmetry.", "The strongest bonds, judged by their lengths, form layers, and the shortest contact between those is Cl–Cl at 3.64 Å.", "The magnetic order is undecided, since the lowest states are too close to rank with confidence.", "The gap depends on the order: in r²SCAN+U+rVV10 and on the same k-points, another state, with a net moment of 4.0 μB per formula unit, has a gap that is 0.06 eV narrower.", "Occupations of the d shells' natural orbitals, out of 1 for each spin, with U = 2.5 eV on Fe: Fe, majority 1.00 × 5 and minority 0.98, 0.13, 0.10, 0.03 × 2.", "The electrons with a U may settle in several states, and this is the lowest that a search found in this cell. The orbitals with a U have less symmetry than the starting structure, and the atoms were free to follow.", "The band gap is indirect, from a point near k = (0.43, 0, −0.26) to a point near k = (0.59, 0, 0.21). At their nearest, the two edges' k-points lie 0.30 Å⁻¹ apart. The least direct gap lies at a point near k = (0.55, 0, 0.13). Here k is in the reciprocal axes of the conventional cell."]}, "run_times": {"relaxation_and_ground_state": ["r²SCAN+U+rVV10 single point (16 atoms, 32 k-points, spin-polarised): 64 s on 4 vCPUs (AMD EPYC).", "r²SCAN+U+rVV10 search for the lowest filling of the orbitals, 3 runs (16 atoms, 12 k-points, spin-polarised, light settings): 35 s to 9.3 min each on 4 vCPUs (AMD EPYC), summing to 17 min.", "r²SCAN+U+rVV10 single point, 8 runs (16 atoms): from 12 s (24 k-points, light settings) to 33 s (24 k-points, spin-polarised) on 4 vCPUs (AMD EPYC), summing to 3.4 min.", "r²SCAN+U+rVV10 single point, 12 runs (spin-polarised): from 10 s (16 atoms, 32 k-points, light settings) to 31 s (32 atoms, 18 k-points, light settings) on 16 vCPUs, summing to 3.3 min.", "r²SCAN+U+rVV10 relaxation, 5 runs (16 atoms, spin-polarised): from 13 s (24 k-points, 2 steps) to 37 s (108 k-points, 2 steps) on 16 vCPUs (AMD EPYC), summing to 2.3 min.", "r²SCAN+U+rVV10 single point with band energies, 3 runs (16 atoms, 108 k-points, spin-polarised): from 31 s (bands at 30 k-points) to 58 s (bands at 66 k-points) on 16 vCPUs (AMD EPYC), summing to 2.2 min.", "Together these used 3.5 vCPU-hours."]}}